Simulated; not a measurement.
{"formula": "Mn2CoZnN", "space_group": "P4/mmm", "property": "magnetic ground state among collinear orders", "method": {"name": "r²SCAN", "program": "dft", "known_error": "On metals of V to Ni other than oxides and halides in our tests, it told rightly whether a magnet has a net moment or is an antiferromagnet in 82 of 96, made strong magnets' net moments 14% too large on average, and gave moments to 13 of 22 that have no magnetic order. Its competing phases and elements may have used one too. Put on one zero, their energies agreed within 0.13 meV per atom in nine of ten, but about one magnetic run in fifty ended in another state."}, "notes": ["The moments are spins alone, and a site's is that within a sphere whose radius is about 0.4 of its atom's shortest bond.", "Moments that are too large can reverse the polarisation's sign, as they do in iron.", "In our tests r²SCAN made most magnetic metals' net moments too large, a few by over half. A weak moment can be several times too large, and even a large one may not be real.", "r²SCAN's large moments on Mn made several metals' volumes over 5% too large in our tests."], "caution": "Some of these results are doubtful; see the notes after them.", "structure": {"cell": {"a": 3.939, "c": 3.755}, "sites": [["Mn", "2e", 0, 0.5, 0.5], ["Co", "1a", 0, 0, 0], ["Zn", "1c", 0.5, 0.5, 0], ["N", "1b", 0, 0, 0.5]], "relaxed_in": "r²SCAN", "starting_structure": "a calculated one from the Alexandria database"}, "values": {"magnetic_order": "ferromagnetic", "kind_of_order_is_decided_in_this_method": false, "net_moment_μB_per_formula_unit": 8.05, "magnetisation_T": 1.61, "site_moments_μB": {"Mn": 3.07, "Co": 1.32, "Zn": -0.15, "N": -0.04}, "spin_polarisation_at_fermi_level_percent": -43, "list_of_orders": [{"order": "parallel spins", "energy_meV_per_magnetic_atom": 0}, {"order": "spins opposed in 1/4 of the Co–Mn pairs at 2.72 Å, half of the Mn–Mn pairs at 2.79 Å, none of the Co–Co pairs at 3.75 Å and half of the bridged Mn–Mn pairs at 3.94 Å", "energy_meV_per_magnetic_atom": 31}, {"order": "spins opposed in 1/4 of the Co–Mn pairs at 2.72 Å, 1/4 of the Mn–Mn pairs at 2.79 Å, half of the Co–Co pairs at 3.75 Å and half of the bridged Mn–Mn pairs at 3.94 Å", "energy_meV_per_magnetic_atom": 39}, {"order": "spins opposed in half of the Co–Mn pairs at 2.72 Å, half of the Mn–Mn pairs at 2.79 Å, all of the Co–Co pairs at 3.75 Å and all of the bridged Mn–Mn pairs at 3.94 Å", "energy_meV_per_magnetic_atom": 87}]}, "ground_state": {"method": "r²SCAN", "program": "dft", "energy_above_hull_meV_per_atom": 71}, "notes_on_the_results": {"notes": ["By their coarse meshes of k-points, the list's energies can be several meV off.", "The polarisation is averaged over about 0.1 eV, and is negative since it favours the minority spin.", "The magnetic order is undecided, since the lowest states are too close to rank with confidence. One of them has opposed spins and no net moment, and the values are for another. The pairs that N bridges at over 140° are Co–N–Co at 3.76 Å (180°); and Mn–N–Mn at 3.94 Å (180°).", "This is the lowest state found from nine collinear starts. The list's distances and energies, per Mn or Co atom, are from rougher runs with fewer k-points, on the structure relaxed from parallel spins. With the two compared states relaxed and with the full k-points, the best other state lies 3.3 meV per Mn or Co atom higher. The list leaves out further states, from +42 up.", "The best other state, which lay at +31 meV per Mn or Co atom in the rougher runs, has relaxed into a structure that differs from the ground state's by a strain of up to 1.2% and shifts of up to 0.24 Å. A start with parallel spins that is relaxed from there reaches no clearly lower form."]}}